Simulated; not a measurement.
{"formula": "Na2MoF6", "space_group": "P4_2/mnm", "property": "orbital make-up of the electronic states", "method": {"name": "r²SCAN+U (U = 2.7 eV on Mo), with Löwdin's projections of the states", "program": "our DFT code", "known_error": "In our tests on eleven compounds of Cr to Ni, VASP's U, which acts on other orbitals than our DFT code's, gave the d states 1 to 9 points more of the valence edge, in one made the lowest empty state another band's, and moved the d states' centre up by up to 0.4 eV and the anion's p down by up to 0.6 in the five where those were compared, while another choice of orbitals often changes a share by 10 to 60% of itself."}, "notes": ["Our DFT code projects the states on free atoms' orbitals, made orthogonal by Löwdin's method, and our own script averages over energy, so counts and shares are approximate.", "A shell's centre is the mean energy of the middle 80% of its filled states, over all its element's atoms, and its marks are the means around their 10% and 90% points. Its count includes its share of the bonds, so a formally empty shell has one too.", "What a shell has below the lowest energy that is counted, as in the 2s bands of N, O and F, is left out, so its count can be short.", "Energies are from the valence-band top, and states are counted down to −12 eV. A shell may have gaps between its marks, so its centre is a mean and needn't be a level. Weight in a distant band can pull a mark far out, and the centre too.", "The U lowers the filled states of the shell that it acts on and raises the empty ones, so these figures depend on its size.", "The shares of the highest filled and the lowest empty state are means over any states that are degenerate with them. Those within 0.3 eV can differ, since a flatter band nearby can outweigh that state.", "The rest of the states lies in shells that aren't named, such as most elements' outer s, or in no orbital, as between the atoms. Most metals' empty p shells aren't projected on, so their neighbours' counts and shares take in part of that weight.", "The remaining notes are on the crystal's structure and ground state.", "The gap in r²SCAN+U may be too narrow, but a U on Mo or W can also open a gap in a crystal that is really a metal.", "r²SCAN+U can choose the wrong magnetic order, or give one to a crystal that really has none."], "caution": "The crystal's structure or ground state is in some doubt; see the notes after the results.", "values": {"filled_shells": {"Mo 4d": {"electrons_per_atom": 3.4, "centre_eV": -3.81, "lower_mark_eV": -6.2, "upper_mark_eV": -0.1}, "F 2p": {"electrons_per_atom": 5.6, "centre_eV": -4.13, "lower_mark_eV": -5.7, "upper_mark_eV": -3.2}}, "shares_within_0.3_eV_of_the_valence_band_top_percent": {"Mo 4d": 60, "F 2p": 37, "the rest": 3}, "shares_within_0.3_eV_of_the_conduction_band_bottom_percent": {"Mo 4d": 74, "F 2p": 21, "the rest": 4}, "shares_of_the_highest_filled_state_percent": {"Mo 4d": 58, "F 2p": 38, "the rest": 4}, "shares_of_the_lowest_empty_state_percent": {"Mo 4d": 73, "F 2p": 21, "the rest": 6}, "other_spins_edge_below_the_valence_band_top_eV": 2.89, "other_spins_edge_above_the_conduction_band_bottom_eV": 1.15, "top_and_bottom_have_opposite_spins": false}, "structure": {"cell": {"a": 4.989, "c": 10.182}, "sites": [["Na", "4e", 0, 0, 0.3352], ["Mo", "2a", 0, 0, 0], ["F", "4f", 0.2764, 0.2764, 0], ["F", "8j", 0.3167, 0.3167, 0.3529]], "relaxed_in": "r²SCAN+U (U = 2.7 eV on Mo)", "starting_structure": "a calculated one from the Alexandria database"}, "ground_state": {"method": "r²SCAN+U", "program": "our DFT code", "energy_above_hull_meV_per_atom": 0, "magnetic_order": "ferromagnetic", "kind_of_order_is_decided_in_this_method": false}, "notes_on_the_results": {"notes": ["The remaining notes are on the crystal's structure and ground state.", "The magnetic order is undecided, since the lowest states are too close to rank with confidence.", "The electrons with a U may settle in several states, and this is the lowest that a search found in this cell."]}, "run_times": {"this_property": ["Our DFT code, r²SCAN+U single point with density of states (18 atoms, 75 k-points, 726-point k-mesh for the density of states, spin-polarised): 20 s on 16 vCPUs (AMD EPYC)."]}}